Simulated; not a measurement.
{"formula": "Co4Rh3", "space_group": "I4/mmm", "property": "magnetocrystalline anisotropy and orbital moments", "method": {"name": "r²SCAN with spin–orbit coupling, in the projected form, by second variation, summed by tetrahedra", "program": "dft", "known_error": "On 20 ferromagnetic metals in our tests, given their measured structures and orders, it had the measured easy direction for 16 and the anisotropy constant within a factor of two for 10, but another order can reverse its sign. r²SCAN has no unique form for spins that can tilt. On 60 random magnets with small cells, in the DFT code but with smearing, older PAW data and coarser k-meshes, the spin–orbit part in its multicollinear form, which we trust less, differed from the projected form's by a median of 21%, and had the other sign for 6. In the projected form, second variation came within 10% of self-consistent runs for 56 of the 58 of those that had both."}, "notes": ["The anisotropy field is 2K/M, the magnetic hardness is √(K/μ₀M²), and the bound on the energy product is for a coercivity as large as that field.", "The anisotropy is for 0 K, and includes the dipolar energy. We haven't tested the orbital moments against measurements.", "An element's sites are numbered as they come in the structure.", "The remaining notes are on the crystal's structure and ground state.", "r²SCAN puts the magnetic metals Cr, Fe and Co too low in energy beside many of their compounds, so one that has been made can seem unstable, most of all where that element is among its competing phases.", "r²SCAN can give a metal moments that are too large, or that the real one lacks, and can choose the wrong order."], "caution": "The crystal's structure or ground state is in some doubt; see the notes after the results.", "values": {"anisotropy_constant_MJ_per_m3": 3.18, "anisotropy_energy_meV_per_magnetic_atom": 0.43, "easy_axis": "c", "direction_is_clear_of_the_k_point_error": true, "anisotropy_field_T": 5.7, "magnetic_hardness_parameter": 1.43, "bound_on_the_energy_product_kJ_per_m3": 390, "spin_magnetisation_T": 1.4, "orbital_moments_μB": {"spins along c": {"Co1": 0.096, "Co2": 0.092, "Rh1": 0.05, "Rh2": 0.056}, "spins along a": {"Co1": 0.079, "Co2": 0.081, "Rh1": 0.064, "Rh2": 0.066}}}, "structure": {"cell": {"a": 2.632, "c": 24.945}, "sites": [["Co", "4e", 0, 0, 0.1378], ["Co", "4e", 0, 0, 0.4273], ["Rh", "2a", 0, 0, 0], ["Rh", "4e", 0, 0, 0.2905]], "relaxed_in": "r²SCAN", "starting_structure": "a calculated one from the Alexandria database"}, "ground_state": {"method": "r²SCAN", "program": "dft", "energy_above_hull_meV_per_atom": 66, "magnetic_order": "ferromagnetic"}, "notes_on_the_results": {"notes": ["Spin–orbit coupling is added to the collinear state by second variation. In r²SCAN the spin moments within atomic spheres are Co1 2.09, Co2 2.07, Rh1 0.82, Rh2 0.89 μB. The magnetic atoms are taken to be those of Co1 and Co2.", "The easy axis is c. Spins at right angles to it, along a, cost 0.43 meV per magnetic atom more, so K = 3.18 MJ/m³.", "In meV per magnetic atom, the energy along a less that along c is made of +0.44 from spin–orbit coupling in second variation with smearing, +0.00 from removing the smearing and −0.01 from the dipolar fields between the atoms (without a sample's shape). Half the change in each element's spin–orbit energy is Co +0.09, Rh +0.32. That splits what two elements cause together equally between them, and would add up to the first part if second order were exact.", "Orbital moments are means over a site's atoms, projected on orthogonalised (Löwdin) atomic orbitals, in second variation, and positive where parallel to the atom's spin.", "The dipolar part is summed over the spin density of the run without spin–orbit coupling. It leaves out each atom's field on itself, taking an atom to be all the points that lie nearest to it.", "In its projected form, r²SCAN sees the spin density only along the direction that is being tested, so a tilt of the spins away from that direction has no exchange field.", "The finest k-mesh has 3,136 points. The directions' energies are summed on it by tetrahedra, which have no smearing but converge more slowly with the k-mesh. The density, the spin and orbital moments and the elements' shares have a Gaussian smearing of 0.1 eV. The PAW data and the cutoff, of 561 eV, are the defaults of the DFT code.", "The remaining notes are on the crystal's structure and ground state.", "The ground state leaves out spin–orbit coupling, which is strong on Rh, and can change or remove the moments, and with them the order and any gap."]}, "run_times": {"this_property": ["r²SCAN single point (7 atoms, 392 k-points, spin-polarised): 21 s on 4 vCPUs (Intel Xeon).", "NumPy and SciPy, dipolar sum over the spin density: 4 s on 4 vCPUs (Intel Xeon).", "r²SCAN single point with force-theorem magnetic anisotropy, continued from the converged state, 2 runs (7 atoms, 392 k-points, spin-polarised): 53 s and 2.4 min (3,136-point k-mesh for the non-self-consistent bands) on 4 vCPUs (Intel Xeon).", "Together these used 15 vCPU-minutes."]}}